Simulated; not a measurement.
{"fragment": "Ti(CH3CH(CH2)O)(CH3CH(CH3)O)", "formula": "TiC6H13O2", "face": "C54-TiSi₂(131)", "about": "Part of a network of reactions for the thermal atomic layer deposition of TiSi2 on itself. The slab was cut from the crystal at rev-vdW-DF2's lattice (a = 4.805, b = 8.267, c = 8.541 Å), and is 7.5 Å thick, with its lowest 50% of atoms held and Si and Ti outermost. In rev-vdW-DF2 its surface energy is 10% above that of the lowest face that was tried, (111), at chemical potentials midway between those of the film's equilibria with its two neighbouring solids. In rev-vdW-DF2's tests of this slab with Cl, CO and an adatom, a finer k-mesh than the energies' moved an energy of adsorption by up to 0.01 eV (0.8%), a wider cell (where the site was the same) by 0.008 eV (0.5%), and more held layers by 0.01 eV (0.7%), where the percentages are of those energies' mean size. By rev-vdW-DF2's static energies this ending would take up more Si even at the film's Si-poor limit, so a lone fragment here binds to a face that would probably be partly covered. The film is taken to be this form of the crystal, though it may grow in another, or be amorphous.", "method": "Plane-wave PAW DFT. rev-vdW-DF2 made the structures and vibrations, from starts that learned potentials proposed, and r²SCAN+rVV10, optB88-vdW and RPBE are single points on those structures. optB88-vdW is close kin to rev-vdW-DF2, so their agreement shows little, and RPBE has no dispersion, so it binds large fragments too weakly. A star marks what is adsorbed. Each fragment is alone in its cell on a clean face, where a film that grows is crowded and rough. Energies are electronic, with no zero-point energy unless they say so. The slab is Ti24Si48, with its lowest 36 atoms held, in a cell of 1.11 nm² by 25 Å, with a dipole correction. Its k-mesh is 2×2 shifted for structures and 3×3 shifted for energies, which are extrapolated from a Gaussian smearing of 0.2 eV. Each energy had a search for lower electronic states. rev-vdW-DF2's also tested for a magnet, and the other methods have spin only where it found one. Free molecules and solids were relaxed in rev-vdW-DF2 too, in cells and meshes of their own, and each method has one cutoff for them and the slab. Atoms count as bonded within 1.22 times the sum of their covalent radii plus 0.1 Å, and hollows of different stacking aren't told apart. Wavenumbers are with the slab held still, so by the reduced mass the stretch of a bond to one of its atoms is too low, by up to about half where that atom is much the lighter.", "search": "The learned potential PET-MAD relaxed 112 starts, which were made by docking it at random sites. It then tried 96 changes to the lowest. Another learned potential relaxed 144 more starts. DFT relaxed 5 of the proposed structures.", "known_errors": ["Against 9 binding energies of H, O and small molecules on Ru, Rh and Ir, derived from measurements, the mean absolute error was 0.33 eV (29% of the mean size) in rev-vdW-DF2, 0.49 (43%) in r²SCAN+rVV10, 0.33 (29%) in optB88-vdW and 0.29 (25%) in RPBE. In rev-vdW-DF2, all of them were too strong. RPBE's error is mostly that of NH₃ and two alkanes, which it binds too weakly or not at all. In rev-vdW-DF2, 7 differences between them of over 0.2 eV (0.61 on average) were 25% off, and 100% had the right sign. So rev-vdW-DF2 missed our pass mark (0.2 eV and 25%, with differences under 50% off and 85% right in sign). Trends between faces are barely tested. No measured case had a halogen, a precursor or a large ligand, or was on Mo or a compound.", "In all 26 whole reactions that were checked against tabulated enthalpies (of metal halides, carbonyls and RuO₄), all four methods put the way from the gaseous precursor to the film too far uphill, by a mean 1.6 to 1.9 eV a molecule (47% to 57% of the mean size). Their spread doesn't show this error, and how it's shared among the steps is unknown.", "A random 75 early fragments were searched again, about three times as hard and from another seed. In rev-vdW-DF2 that found a state over 0.1 eV lower (3% of a mean formation energy) in 6 of them, by at most 0.8 eV. The larger ones among them had had about 50 to 65 starts on PET-MAD, where later ones have 112."], "first_starts_that_became_something_else_on_PET-MAD": {"TiO(CH3CH(CH3)O)* + CH3CHCH2*": 3}, "formation_energy_eV": {"reaction": "Ti(solid) + 6 CH4(g) + 2 H2O(g) → Ti(CH3CH(CH2)O)(CH3CH(CH3)O)* + 7.5 H2(g)", "rev-vdW-DF2": -0.46, "r²SCAN+rVV10": -0.24, "optB88-vdW": -0.75, "RPBE": 2.17, "range": "2.92 eV, 323% of their mean size (0.51 eV without RPBE)", "signs": "differ, but only by RPBE's"}, "in_rev-vdW-DF2": {"bonded": "Ti to 3 Si and 2 Ti; C to 1 Si; O to 1 Ti (×2)", "bonds_to_the_slab_Å": {"Ti1–Si(s)": [2.54, 2.57, 2.73], "Ti1–Ti(s)": [2.89, 2.9], "C2–Si(s)": [1.96], "O11–Ti(s)": [2.05], "O22–Ti(s)": [2.02]}, "own_bonds_Å": {"C2–C5": 1.53, "C5–C7": 1.52, "Ti1–O11": 2.0, "C5–O11": 1.46, "C12–C16": 1.52, "C16–C18": 1.52, "Ti1–O22": 1.98, "C16–O22": 1.45}, "bader_charge_e": -0.53, "bader_charges_e": {"Ti1": 1.42, "C2": -0.59, "C5": 0.44, "C7": 0.03, "O11": -1.14, "C12": -0.0, "C16": 0.47, "C18": 0.02, "O22": -1.17}, "work_function_eV": {"clean": 4.38, "with_it": 3.29}, "d_band_centre_of_the_bonded_atoms_when_clean_eV": 0.95, "largest_move_of_a_slab_atom_Å": 0.18, "poses_and_their_eV_above_it_on_the_structures_mesh": [["Ti to 3 Si and 2 Ti; C to 1 Si; O to 1 Ti (×2)", 0.0], ["Ti to 3 Si and 2 Ti; C to 1 Si; O to 1 Ti (×2)", 0.07], ["Ti to 3 Si and 2 Ti; C to 1 Si; O to 1 Ti (×2)", 0.13], ["Ti to 3 Si and 2 Ti; C to 1 Si; O to 1 Ti (×2)", 0.24], ["Ti to 2 Si and 3 Ti; C to 1 Si and 1 Ti; O to 1 Ti (×2)", 0.29]], "structure_Å": "Ti1 0.00 0.00 1.47; C2 -3.66 -1.46 1.98; H3 -3.72 -2.54 2.16; H4 -4.52 -0.98 2.49; C5 -2.37 -0.95 2.61; H6 -2.32 0.17 2.46; C7 -2.27 -1.26 4.10; H8 -3.12 -0.82 4.63; H9 -1.34 -0.86 4.53; H10 -2.29 -2.35 4.25; O11 -1.20 -1.52 1.95; C12 1.70 -0.65 4.08; H13 2.28 -1.06 4.92; H14 1.17 -1.49 3.61; H15 0.97 0.07 4.50; C16 2.62 0.05 3.09; H17 3.32 -0.69 2.65; C18 3.40 1.20 3.69; H19 4.04 1.67 2.92; H20 2.72 1.97 4.09; H21 4.05 0.85 4.51; O22 1.82 0.56 1.99; Si(s) 0.93 -0.99 -0.67; Si(s) -1.81 0.25 -0.56; Si(s) -0.22 2.13 0.05; Ti(s) 2.36 0.99 0.09; Ti(s) -1.19 -2.19 0.01; Si(s) -3.78 -1.13 0.06"}, "run_times": ["a search for a fragment's poses with the learned potential PET-MAD (94 atoms): 1,138 s on 16 vCPUs (Intel Xeon).", "relaxations with a learned potential, and not DFT (94 atoms): 34 s on one shared H100.", "rev-vdW-DF2 relaxation of a slab, 6 runs (72 to 94 atoms): 31 to 817 s each on 16 vCPUs (AMD EPYC, Intel Xeon).", "rev-vdW-DF2 single point on a slab, with a search for lower electronic states, 3 runs (72 to 94 atoms): 14 to 483 s each on 16 vCPUs (AMD EPYC, Intel Xeon).", "r²SCAN+rVV10 single point on a slab, with a search for lower electronic states, 2 runs (72 to 94 atoms): 104 to 167 s each on 16 vCPUs (AMD EPYC, Intel Xeon).", "optB88-vdW single point on a slab, with a search for lower electronic states, 2 runs (72 to 94 atoms): 31 to 34 s each on 16 vCPUs (AMD EPYC).", "RPBE single point on a slab, with a search for lower electronic states, 2 runs (72 to 94 atoms): 37 to 40 s each on 16 vCPUs (AMD EPYC, Intel Xeon).", "rev-vdW-DF2 force constants of an adsorbate by finite differences in the DFT code, 4 runs (94 atoms): 428 to 960 s each on 16 vCPUs (AMD EPYC, Intel Xeon)."]}